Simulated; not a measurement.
{"series": "C as an interstitial at the interfaces of WSi2 (C11b)", "what_changes": "the other material or the faces that meet", "about": "These values are gathered from the members' own records, and the series may have further members that aren't given here. A pair of members is compared in the methods that have both. The methods disagree on it if two put it in opposite orders, each by more than any stated margin, and it's otherwise too close to tell if one is within that margin. Signs are counted likewise. A percentage is null where the mean size is within the margin. Agreement between methods doesn't show that they're right.", "quantities": [{"quantity": "segregation energy, in eV: the guest's lowest form at the interface less its lowest in the bulk, so negative where it's bound", "methods_and_checks": ["r²SCAN relaxations, from a learned potential's search, with the other methods as single points on those structures, scaled to their own lattices. They're at 0 K, with one guest in a small periodic cell. A guest is kept to its named sort of site, in the bulk too, though it may prefer another. In our tests on 6 cases at interfaces, twice the area moved the lowest segregation energy by 0.04 eV on average (8% of the mean size, and at most 0.11 eV), and the change in the work of separation by 0.07 eV on average (8% of the mean size, and at most 0.18 eV). Harder searches on other potentials found a form over 0.05 eV lower, in the bulk or at the interface, in none of 20 random cases, and on the faces in 4 of 20. None of those tests had a compound wire or SiO2. An added guest in a conducting compound has many forms. The perfect crystal's energy, from which a segregation energy counts, is corrected to a cell of 432 sites, by a method's own change there, or else by that of r²SCAN (or RPBE, for RPBE+D4). In MoSi2 and WSi2 a defect's energy can converge slowly with the cell's size. So a weak binding's sign may differ at a lower coverage. Too few measurements could be compared to pass or fail our segregation energies at interfaces. Against the only one, a loosely measured enthalpy at Al's interface with Al₂O₃, r²SCAN bound the guest too weakly, by 57% of the measured size."], "members": [{"member": "coincidence interface of tetragonal WSi2(110) with N-terminated TiN(111)", "r²SCAN": -3.91, "PBEsol": -3.6, "RPBE": -3.37}, {"member": "coincidence interface of tetragonal WSi2(110) with Si-terminated 3C-SiC(111)", "r²SCAN": -4.63, "PBEsol": -3.93, "RPBE": -3.93}, {"member": "coincidence interface of tetragonal WSi2(110) with Ti-terminated TiN(111)", "r²SCAN": -3.81, "PBEsol": -3.52, "RPBE": -3.28}, {"member": "coincidence interface of tetragonal WSi2(110) with Ta-terminated WC-type TaN(0001)", "r²SCAN": -4.47, "PBEsol": -4.2, "RPBE": -4.03}], "agreement": {"margin": 0.05, "all methods": {"on_each_member's_sign": {"agree": 4, "disagree": 0}, "on_each_pair's_order": {"agree": 5, "disagree": 1}}, "PBEsol against r²SCAN": {"on_each_member's_sign": {"agree": 4, "disagree": 0}, "on_each_pair's_order": {"agree": 5, "disagree": 1}, "mean_difference": 0.392, "mean_absolute_difference_as_percent_of_the_mean_size": 9.3, "mean_absolute_difference_in_changes_between_members_as_percent_of_their_mean_size": 43.4}, "RPBE against r²SCAN": {"on_each_member's_sign": {"agree": 4, "disagree": 0}, "on_each_pair's_order": {"agree": 5, "disagree": 1}, "mean_difference": 0.552, "mean_absolute_difference_as_percent_of_the_mean_size": 13.1, "mean_absolute_difference_in_changes_between_members_as_percent_of_their_mean_size": 26.2}}}, {"quantity": "change in the ideal work of separation, in eV for each guest, when the interface is parted into two free faces, with the guest on the face of the wire", "methods_and_checks": ["r²SCAN relaxations, from a learned potential's search, with the other methods as single points on those structures, scaled to their own lattices. They're at 0 K, with one guest in a small periodic cell. A guest is kept to its named sort of site, in the bulk too, though it may prefer another. In our tests on 6 cases at interfaces, twice the area moved the lowest segregation energy by 0.04 eV on average (8% of the mean size, and at most 0.11 eV), and the change in the work of separation by 0.07 eV on average (8% of the mean size, and at most 0.18 eV). Harder searches on other potentials found a form over 0.05 eV lower, in the bulk or at the interface, in none of 20 random cases, and on the faces in 4 of 20. None of those tests had a compound wire or SiO2. An added guest in a conducting compound has many forms. This sort missed its lab check, of the sign of a guest's effect on adhesion. With the guest in the lowest form that counted on either face, r²SCAN (in some cases r²SCAN+rVV10) had the right sign in 12 of 13 cases where it lowers a measured adhesion, and in 6 of 11 where it raises one (3 of 11 before we found values on oxides' faces unsound, and stopped counting them). With the guest kept on the wire's face those were 9 of 13 and 9 of 11. Most of the measurements are loose, and a bare face can be far more reactive than a real one."], "members": [{"member": "coincidence interface of tetragonal WSi2(110) with N-terminated TiN(111)", "note": "So its faces are metastable, and the value of a guest that disturbs them is unsure by up to about 0.8 eV.", "r²SCAN": -0.66, "PBEsol": -0.73, "RPBE": -0.84}, {"member": "coincidence interface of tetragonal WSi2(110) with Si-terminated 3C-SiC(111)", "note": "In r²SCAN, PBEsol and RPBE, on the faces, the cell without the guest is magnetic, and the guest can change its moments. ", "r²SCAN": 0.01, "PBEsol": -0.21, "RPBE": -0.2}, {"member": "coincidence interface of tetragonal WSi2(110) with Ti-terminated TiN(111)", "note": "In r²SCAN, PBEsol and RPBE, on the faces, the cell without the guest is magnetic, and the guest can change its moments. The clean WSi2 parts more easily within itself, so this isn't where the joint would break, and its own atoms may also gain by staying on the other face.", "r²SCAN": -0.87, "PBEsol": -0.66, "RPBE": -0.89}, {"member": "coincidence interface of tetragonal WSi2(110) with Ta-terminated WC-type TaN(0001)", "note": "In r²SCAN, on the faces, the cell without the guest is magnetic, which may be an artefact. The clean WSi2 parts more easily within itself, so this isn't where the joint would break, and its own atoms may also gain by staying on the other face.", "r²SCAN": -0.19, "PBEsol": 0.03, "RPBE": -0.13}], "agreement": {"margin": 0.05, "all methods": {"on_each_member's_sign": {"agree": 2, "disagree": 0, "too_close_to_tell": 2}, "on_each_pair's_order": {"agree": 4, "disagree": 2}}, "PBEsol against r²SCAN": {"on_each_member's_sign": {"agree": 2, "disagree": 0, "too_close_to_tell": 2}, "on_each_pair's_order": {"agree": 4, "disagree": 2}, "mean_difference": 0.035, "mean_absolute_difference_as_percent_of_the_mean_size": 41.6, "mean_absolute_difference_in_changes_between_members_as_percent_of_their_mean_size": 51.4}, "RPBE against r²SCAN": {"on_each_member's_sign": {"agree": 3, "disagree": 0, "too_close_to_tell": 1}, "on_each_pair's_order": {"agree": 4, "disagree": 1, "too_close_to_tell": 1}, "mean_difference": -0.0875, "mean_absolute_difference_as_percent_of_the_mean_size": 27.2, "mean_absolute_difference_in_changes_between_members_as_percent_of_their_mean_size": 31.2}}}, {"quantity": "change in the ideal work of separation, in eV for each guest, when the interface is parted into two free faces, with the guest on the face of the other material", "methods_and_checks": ["r²SCAN relaxations, from a learned potential's search, with the other methods as single points on those structures, scaled to their own lattices. They're at 0 K, with one guest in a small periodic cell. A guest is kept to its named sort of site, in the bulk too, though it may prefer another. In our tests on 6 cases at interfaces, twice the area moved the lowest segregation energy by 0.04 eV on average (8% of the mean size, and at most 0.11 eV), and the change in the work of separation by 0.07 eV on average (8% of the mean size, and at most 0.18 eV). Harder searches on other potentials found a form over 0.05 eV lower, in the bulk or at the interface, in none of 20 random cases, and on the faces in 4 of 20. None of those tests had a compound wire or SiO2. An added guest in a conducting compound has many forms. This sort missed its lab check, of the sign of a guest's effect on adhesion. With the guest in the lowest form that counted on either face, r²SCAN (in some cases r²SCAN+rVV10) had the right sign in 12 of 13 cases where it lowers a measured adhesion, and in 6 of 11 where it raises one (3 of 11 before we found values on oxides' faces unsound, and stopped counting them). With the guest kept on the wire's face those were 9 of 13 and 9 of 11. Most of the measurements are loose, and a bare face can be far more reactive than a real one."], "members": [{"member": "coincidence interface of tetragonal WSi2(110) with N-terminated TiN(111)", "note": "So its faces are metastable, and the value of a guest that disturbs them is unsure by up to about 0.8 eV.", "r²SCAN": 0.12, "PBEsol": -0.6, "RPBE": -0.29}, {"member": "coincidence interface of tetragonal WSi2(110) with Si-terminated 3C-SiC(111)", "note": "In r²SCAN, PBEsol and RPBE, on the faces, the cell without the guest is magnetic, and the guest can change its moments. ", "r²SCAN": 0.17, "PBEsol": -0.44, "RPBE": -0.22}, {"member": "coincidence interface of tetragonal WSi2(110) with Ti-terminated TiN(111)", "note": "In r²SCAN, PBEsol and RPBE, on the faces, the cell without the guest is magnetic, and the guest can change its moments. The clean WSi2 parts more easily within itself, so this isn't where the joint would break, and its own atoms may also gain by staying on the other face.", "r²SCAN": -0.95, "PBEsol": -0.77, "RPBE": -1.04}, {"member": "coincidence interface of tetragonal WSi2(110) with Ta-terminated WC-type TaN(0001)", "note": "In r²SCAN, on the faces, the cell without the guest is magnetic, which may be an artefact. The clean WSi2 parts more easily within itself, so this isn't where the joint would break, and its own atoms may also gain by staying on the other face.", "r²SCAN": -1.18, "PBEsol": -0.63, "RPBE": -1.01}], "agreement": {"margin": 0.05, "all methods": {"on_each_member's_sign": {"agree": 2, "disagree": 2}, "on_each_pair's_order": {"agree": 3, "disagree": 1, "too_close_to_tell": 2}}, "PBEsol against r²SCAN": {"on_each_member's_sign": {"agree": 2, "disagree": 2}, "on_each_pair's_order": {"agree": 3, "disagree": 1, "too_close_to_tell": 2}, "mean_difference": -0.15, "mean_absolute_difference_as_percent_of_the_mean_size": 85.1, "mean_absolute_difference_in_changes_between_members_as_percent_of_their_mean_size": 89.8}, "RPBE against r²SCAN": {"on_each_member's_sign": {"agree": 2, "disagree": 2}, "on_each_pair's_order": {"agree": 4, "disagree": 0, "too_close_to_tell": 2}, "mean_difference": -0.18, "mean_absolute_difference_as_percent_of_the_mean_size": 43.8, "mean_absolute_difference_in_changes_between_members_as_percent_of_their_mean_size": 39.8}}}]}